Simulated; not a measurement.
{"defect": "a vacancy of O", "place": "4.1 Å into the amorphous SiO₂ from interface 1, monolayer MoS₂ under amorphous SiO₂", "stack": "amorphous SiO₂ on monolayer MoS₂", "series": ["the O vacancy in a stack of amorphous SiO₂ on monolayer MoS₂, by its depth at interface 1, monolayer MoS₂ under amorphous SiO₂"], "model": "The clean cell has 183 atoms and is 12.7 × 11.0 Å in the plane. It repeats 6 Å of monolayer MoS₂ and 16 Å of amorphous SiO₂, with no vacuum. The periodic stack alternates unstrained monolayer MoS₂ with amorphous SiO₂, whose outermost O atoms are 14 Å apart, across van der Waals gaps. The oxide's faces have 2.9 hydroxyl groups per nm². The oxide was melted and quenched alone, between flat walls, on the learned potential NEP89, and then annealed on the learned potential PET-MAD, while a restraint kept the film from polarising along the normal. This one was chosen from 8 that r²SCAN+rVV10 relaxed, by their energies, gaps, built-in fields and odd coordinations. r²SCAN+rVV10 aged it by keeping whichever of 84 local disturbances lowered it, and relaxed its atoms and its period. It is one model of many possible local structures.", "method": "Plane-wave PAW DFT in our DFT code, with waves that fade out about a cutoff of 510 eV and end at 561, the one k-point (¼, ¼, ¼) and 0.01 eV of Gaussian smearing. The meta-GGA r²SCAN and the screened hybrid HSE06 each relaxed all the atoms, at a fixed lattice. In this stack r²SCAN has rVV10 and HSE06 has D3(BJ), and the others have no dispersion. In the model that corrects for periodic images, the sheet has its bulk crystal's permittivities over one layer's spacing, and a further 0.6 Å of vacuum, with smoothed edges, parts it from the insulator on each side. That width was fitted to the far atoms' potentials in 58 charged states of such stacks with glasses, and in five with h-BN. The learned potential PET-MAD, which knows no charge, relaxed 48 starts near this site and proposed 12 forms. Rough neutral single points, and then the relaxed states' orbitals, suggested which charges could be stable with the Fermi level between about -1.6 and 3.7 eV on HSE06's scale below. No charge past ±4 was tried, nor past ±2 in a cell that differs from the clean one only by an O atom or an added H. r²SCAN relaxed the likeliest forms, and some that were built by rule, with the charge +2, +1 or 0. In each charge that it held, it also relaxed any new form among the lowest two that another learned potential found from those forms and 32 or more distortions. That search had two rounds, whose starts and forms are counted together, repeats included. The second had more and other distortions, and handed up to twice as many forms to r²SCAN. HSE06 relaxed the lowest of them and further starts, with the charge +2, +1 or 0. Each charge's lowest state was then solved again, in every functional, with a free spin and a search for lower electronic states. A charge counts only if it stays at the defect. Its periodic images are removed by this study's own solution of Komsa and Pasquarello's model, with a Gaussian charge and a fitted dipole between layers of calculated permittivity, lined up at the far atoms. As a check, HSE06 relaxed each state again in a cell of twice the area, without that search. A layer's band edges are calculated apart, in the same functional on a k-mesh, and lined up by the potential at its inner atoms. They are the bulk material's, and lack a thin layer's confinement, though a monolayer's are those of the lone sheet. A crystal's have r²SCAN's shift from spin–orbit coupling, which nothing else has, and a glass's lie in the tails of its bands. No energy has vibrations or temperature.", "known_errors": "Against 10 measured levels of dangling bonds at Si and SiC under SiO₂, HSE06 was 0.58 eV off on average (28% of the gap). That failed our check, as it did no better between like cases than predicting no change. On Si its +1/0 levels were on average 0.31 eV too low (28%), and its 0/−1 levels 0.13 eV too high (12%). On SiC those of a C adatom over a second-layer C, which may not be the measured centre, were 2.01 eV too high (62%). Against 46 measured levels of main-group defects in bulk crystals, placed in the middle of such stacks' channels, HSE06 gave a value for 43, and was 0.13 eV off on average (7% of the gap). That missed our marks, but beat predicting no change between like cases. Against 24 measured levels of transition metals placed likewise, HSE06 was 0.18 eV off on average (13% of the gap). That passed our check. Against 9 measured levels in insulators, which are less surely assigned, HSE06 gave a value for 7, and was 0.54 eV off on average (8% of the insulator's calculated gap), mostly too low. That missed our marks, but beat predicting no change between like cases. Against 36 measured valence offsets at insulators, HSE06 was 0.73 eV off on average (36% of their size), mostly too low. That missed our marks, but beat predicting no change between like cases. HSE06's isotropic hyperfine couplings were a median of 22% from 9 measured ones. That missed our marks, but beat predicting no change between like cases. This stack's HSE06 barrier for holes from MoS₂ into amorphous SiO₂, as a mean over its interfaces, is 1.17 eV (30%) under one laboratory's measurement. A 4×4 k-mesh moved r²SCAN's formation energies of seven defects by up to 0.03 eV (about 1%) in a stack on Si that is 12 Å wide, and a Si vacancy's by 0.18 eV (about 5%) in one of 11 Å. The search for forms had one round unless the method says two, and it can miss a lower one, above all in a glass. After one round, a harder search put some charge over 0.1 eV lower in r²SCAN in 18 of 70 random defects, by 0.55 eV on average (19% of those formation energies) and up to 1.3. After two, a third round did so in 8 of 50 others, by 0.47 eV on average (23% of those formation energies) and up to 1.0. A state with fewer than two unpaired electrons had our DFT code's light search for lower electronic states, and its standard one lowered none of 180 such states. In 139 defects, VASP's r²SCAN levels on the same structures differed by 0.02 eV on average (0.8% of the first layer's HSE06 gap).", "notes": ["In HSE06's charge +2 the whole sheet has slid along the film, as only so small a cell allows. That is in its energy.", "The defect may have further levels in its own layer's wider gap, since a charge whose orbital lies in the bands of monolayer MoS₂ can't be kept on it here.", "At a level outside the gap of monolayer MoS₂, one of the two charges would in time give its carrier to those bands. It stays at the defect here, since this thin cell's gap is wider or its own atoms hold it."], "conventions": "Edges, levels and orbitals count from each functional's own valence edge of monolayer MoS₂, where that layer comes nearest to the defect. A formation energy has the Fermi level there, and exchanges atoms with O₂ molecules. Atoms keep their numbers in the clean stack. The near atoms' places count from the defect's centre, with z across the layers. Each is at its periodic image nearest that, so a bond may cross the cell's edge. An IAO charge is an atom's charge in our DFT code's intrinsic atomic orbitals. A distortion leaves out any shift of the whole sheet against the film.", "the_site_in_the_clean_stack_in_HSE06": {"atoms": [{"atom": "O130", "bonds_angstrom": ["Si 1.605", "Si 1.606"], "bond_angles_degrees": [141.7], "iao_charge": -0.93}], "distances_between_its_neighbours_angstrom": [3.03]}, "band_edges_eV": {"HSE06": {"monolayer MoS₂": {"valence": 0.0, "conduction": 2.12}, "amorphous SiO₂": {"valence": -2.72, "conduction": 4.75}}, "HISS": {"monolayer MoS₂": {"valence": 0.0, "conduction": 2.14}, "amorphous SiO₂": {"valence": -3.35, "conduction": 5.19}}, "TASK": {"monolayer MoS₂": {"valence": 0.0, "conduction": 1.76}, "amorphous SiO₂": {"valence": -2.34, "conduction": 6.16}}, "r²SCAN": {"monolayer MoS₂": {"valence": 0.0, "conduction": 1.73}, "amorphous SiO₂": {"valence": -2.09, "conduction": 4.15}}}, "lowest held charges as the Fermi level rises through the gap of monolayer MoS₂": {"HSE06": ["0"], "HISS": ["0"], "TASK": ["0"], "r²SCAN": ["0"]}, "charge_transition_levels": [{"charges": "+2/+1", "eV": {"HSE06": 0.97, "HISS": 1.02, "TASK": 0.17, "r²SCAN": 0.61}, "against monolayer MoS₂": {"in the gap": ["HSE06", "HISS", "TASK", "r²SCAN"]}, "in_HSE06": {"both_charges_can_be_the_lowest": false, "mass_weighted_distortion_angstrom_root_u": 11.9, "note": "The two charges differ in their bonds, so the distortion and any relaxation energy include that rebonding, which may have a barrier.", "from the edges of monolayer MoS₂, eV": {"over_valence": 0.97, "under_conduction": 1.15}, "from the edges of amorphous SiO₂, eV": {"over_valence": 3.69, "under_conduction": 3.78}, "eV in a cell of twice the area": 0.84}}, {"charges": "+2/0", "eV": {"HSE06": -0.43, "HISS": -0.36, "TASK": -0.98, "r²SCAN": -0.7}, "against monolayer MoS₂": {"under the valence edge": ["HSE06", "HISS", "TASK", "r²SCAN"]}, "in_HSE06": {"both_charges_can_be_the_lowest": true, "mass_weighted_distortion_angstrom_root_u": 20.4, "note": "The two charges differ in their bonds, so the distortion and any relaxation energy include that rebonding, which may have a barrier.", "from the edges of monolayer MoS₂, eV": {"over_valence": -0.43, "under_conduction": 2.55}, "from the edges of amorphous SiO₂, eV": {"over_valence": 2.29, "under_conduction": 5.18}, "eV in a cell of twice the area": -0.53}}, {"charges": "+1/0", "eV": {"HSE06": -1.84, "HISS": -1.75, "TASK": -2.13, "r²SCAN": -2.0}, "against monolayer MoS₂": {"under the valence edge": ["HSE06", "HISS", "TASK", "r²SCAN"]}, "in_HSE06": {"both_charges_can_be_the_lowest": false, "mass_weighted_distortion_angstrom_root_u": 13.7, "note": "The two charges differ in their bonds, so the distortion and any relaxation energy include that rebonding, which may have a barrier.", "from the edges of monolayer MoS₂, eV": {"over_valence": -1.84, "under_conduction": 3.96}, "from the edges of amorphous SiO₂, eV": {"over_valence": 0.88, "under_conduction": 6.59}, "eV in a cell of twice the area": -1.9}}], "U = E(q+1) + E(q−1) − 2E(q), in eV, by q": {"+1": {"HSE06": -2.81, "HISS": -2.76, "TASK": -2.3, "r²SCAN": -2.61}}, "charge_states": [{"charge": "+2", "formation_energy_eV": {"HSE06": 6.11, "HISS": 6.25, "r²SCAN": 6.79}, "in_HSE06": {"net_spin_moment_mu_B": 0, "atoms": [{"atom": "Si59", "bonds_angstrom": {"O101": 1.567, "O128": 1.579, "O151": 1.616, "O173": 1.832}, "bond_angles_degrees": [85.9, 107.4, 112.2, 115.0, 115.9, 118.0], "iao_charge": 1.84, "iao_charge_in_the_clean_stack": 1.85}, {"atom": "Si80", "bonds_angstrom": {"O159": 1.576, "O171": 1.583, "O142": 1.638, "O90": 1.833}, "bond_angles_degrees": [83.2, 105.4, 109.3, 117.8, 119.8, 120.7], "iao_charge": 1.85, "iao_charge_in_the_clean_stack": 1.85}], "distances_across_the_defect_angstrom": {"Si59–Si80": 4.64}, "new_bonds_angstrom": {"Si59–O173": 1.83, "Si80–O90": 1.83}, "largest_move_of_a_host_atom_angstrom": {"within 5 Å": 1.17, "beyond": 1.79}, "included_correction_for_periodic_images_eV": 0.64, "near_atoms_angstrom": {"O142": [1.3, -0.84, 1.65], "O101": [0.0, 2.14, 1.19], "O128": [-2.25, 0.93, 0.65], "Si59": [-1.24, 1.39, 1.78], "Si80": [2.15, -1.46, 0.4], "O159": [1.41, -2.33, -0.69], "O151": [-0.92, 0.28, 2.9], "O136": [-2.66, -1.67, 0.27], "O171": [3.1, -0.49, -0.41], "Si56": [-3.37, -0.29, 0.69], "O106": [-1.02, -3.11, -1.25], "Si67": [0.39, -3.6, -0.65], "Si50": [0.48, 3.62, 0.74], "Si73": [1.76, -1.8, 2.89], "Si71": [-2.56, -2.83, -0.9], "O134": [0.33, -3.91, 0.94], "Si83": [4.05, 0.82, -0.11], "O90": [2.83, -2.57, 1.69], "O173": [-1.9, 2.4, 3.15]}}, "change of HSE06's formation energy in a cell of twice the area, eV": 0.13, "higher_forms_without_the_electronic_search": {"r²SCAN": [{"eV_higher": 0.33, "net_spin_moment_mu_B": 0, "new_bonds_angstrom": {"Si59–O173": 1.81}}]}}, {"charge": "+1", "formation_energy_eV": {"HSE06": 7.08, "HISS": 7.27, "r²SCAN": 7.4}, "in_HSE06": {"net_spin_moment_mu_B": 1, "atoms": [{"atom": "Si59", "bonds_angstrom": {"O101": 1.567, "O128": 1.582, "O151": 1.619, "O173": 1.844}, "bond_angles_degrees": [85.4, 107.3, 113.0, 115.5, 115.5, 117.3], "iao_charge": 1.83, "iao_charge_in_the_clean_stack": 1.85}, {"atom": "Si80", "bonds_angstrom": {"O159": 1.621, "O171": 1.624, "O142": 1.649}, "bond_angles_degrees": [101.9, 112.2, 115.8], "iao_charge": 1.4, "iao_charge_in_the_clean_stack": 1.85}], "distances_across_the_defect_angstrom": {"Si59–Si80": 3.89}, "new_bonds_angstrom": {"Si59–O173": 1.84}, "largest_move_of_a_host_atom_angstrom": {"within 5 Å": 1.03, "beyond": 0.91}, "hirshfeld_spins": {"Si80": 0.67}, "hyperfine_couplings_MHz": [{"atom": "Si80", "isotope": "Si-29", "isotropic": -1121.7, "principal_values": [-1233.2, -1066.0, -1065.9]}, {"atom": "O142", "isotope": "O-17", "isotropic": -110.8, "principal_values": [-128.6, -102.4, -101.3]}, {"atom": "O171", "isotope": "O-17", "isotropic": -75.3, "principal_values": [-94.8, -66.1, -65.0]}, {"atom": "O159", "isotope": "O-17", "isotropic": -53.9, "principal_values": [-78.1, -42.3, -41.3]}], "localised_orbitals": [{"eV": -0.44, "spin": "up", "filling": 1.0, "share_on_the_near_atoms": 0.96, "largest_shares": {"Si80": 0.6, "O159": 0.1}}], "included_correction_for_periodic_images_eV": 0.16, "near_atoms_angstrom": {"Si80": [1.5, -0.65, 0.0], "O142": [1.67, -0.82, 1.63], "O101": [-0.05, 2.31, 1.04], "Si59": [-1.29, 1.54, 1.62], "O128": [-2.31, 1.09, 0.5], "O159": [1.4, -2.07, -0.76], "O171": [2.74, 0.06, -0.76], "O151": [-0.95, 0.43, 2.74], "O136": [-2.67, -1.52, 0.12], "O106": [-0.99, -3.0, -1.32], "Si56": [-3.41, -0.15, 0.53], "Si67": [0.46, -3.37, -0.68], "O134": [0.31, -3.68, 0.9], "Si71": [-2.53, -2.74, -0.98], "Si50": [0.59, 3.77, 0.75], "Si73": [1.9, -1.84, 2.87], "Si83": [4.01, 0.99, -0.39], "O173": [-1.95, 2.54, 3.02]}}, "change of HSE06's formation energy in a cell of twice the area, eV": -0.01, "higher_forms_without_the_electronic_search": {"r²SCAN": [{"eV_higher": 0.18, "net_spin_moment_mu_B": 1, "new_bonds_angstrom": {"Si59–O173": 1.84}}]}}, {"charge": "0", "formation_energy_eV": {"HSE06": 5.25, "HISS": 5.52, "r²SCAN": 5.4}, "in_HSE06": {"net_spin_moment_mu_B": 0, "atoms": [{"atom": "Si59", "bonds_angstrom": {"O101": 1.614, "O128": 1.631, "O151": 1.64, "Si80": 2.386}, "bond_angles_degrees": [105.8, 106.1, 106.9, 107.7, 110.2, 120.0], "iao_charge": 1.4, "iao_charge_in_the_clean_stack": 1.85}, {"atom": "Si80", "bonds_angstrom": {"O159": 1.621, "O142": 1.632, "O171": 1.637, "Si59": 2.386}, "bond_angles_degrees": [96.2, 101.2, 111.0, 113.6, 116.6, 118.8], "iao_charge": 1.41, "iao_charge_in_the_clean_stack": 1.85}], "distances_across_the_defect_angstrom": {"Si59–Si80": 2.39}, "new_bonds_angstrom": {"Si59–Si80": 2.39}, "largest_move_of_a_host_atom_angstrom": {"within 5 Å": 0.51, "beyond": 0.26}, "localised_orbitals": [{"eV": -1.9, "spin": "both", "filling": 1.0, "share_on_the_near_atoms": 0.91, "largest_shares": {"Si59": 0.23, "Si80": 0.23, "O142": 0.1, "O101": 0.09}}], "included_correction_for_periodic_images_eV": 0.0, "near_atoms_angstrom": {"Si59": [-0.57, 0.94, 0.73], "Si80": [1.32, -0.41, 0.17], "O128": [-2.01, 0.66, 0.02], "O159": [1.03, -1.73, -0.73], "O101": [-0.17, 2.45, 0.34], "O142": [1.76, -0.74, 1.7], "O151": [-0.81, 0.81, 2.35], "O171": [2.56, 0.27, -0.66], "O136": [-2.76, -1.78, 0.03], "Si56": [-3.29, -0.28, 0.34], "Si67": [0.43, -3.22, -0.74], "O106": [-1.02, -3.16, -1.47], "O134": [0.3, -3.64, 0.82], "Si50": [0.53, 3.82, 0.77], "Si73": [2.04, -1.82, 2.86], "Si71": [-2.57, -2.93, -1.12], "Si83": [3.99, 0.99, -0.42]}}, "change of HSE06's formation energy in a cell of twice the area, eV": -0.07}], "to_add_to_HSE06's_formation_energies_eV": {"with O from amorphous SiO₂ that is in equilibrium with the element Si": -4.3}, "agreement_of_the_functionals": {"formation_energies_of_one_sign": "3 of 3"}, "run_times": ["r²SCAN relaxation in our DFT code, 14 runs (182 to 183 atoms): 63 to 1,217 s each on 16 vCPUs (AMD EPYC, Intel Xeon).", "search of the defect's forms with the learned potential PET-MAD, 2 runs (182 atoms): 169 to 223 s each on 16 vCPUs (AMD EPYC, Intel Xeon).", "r²SCAN single point with a search for lower states in our DFT code, 5 runs (182 to 183 atoms): 127 to 593 s each on 16 vCPUs (AMD EPYC, Intel Xeon).", "r²SCAN rough single points on the proposed forms in our DFT code, 4 runs (182 atoms): 40 to 149 s each on 16 vCPUs (AMD EPYC, Intel Xeon).", "relaxations with a learned potential, and not DFT, 6 runs (182 atoms): 6 to 17 s each on one shared H100.", "HSE06 relaxation in our DFT code, 4 runs (182 to 183 atoms): 389 to 1,379 s each on 16 vCPUs (AMD EPYC, Intel Xeon).", "HSE06 single point with a search for lower states in our DFT code, 4 runs (182 to 183 atoms): 909 to 1,947 s each on 16 vCPUs (AMD EPYC, Intel Xeon).", "HISS single point with a search for lower states in our DFT code, 3 runs (182 atoms): 48 to 57 s each on one H100.", "HISS single point with a search for lower states in our DFT code (183 atoms): 1,029 s on 16 vCPUs (AMD EPYC).", "TASK single point with a search for lower states in our DFT code, 4 runs (182 to 183 atoms): 152 to 436 s each on 16 vCPUs (AMD EPYC, Intel Xeon).", "HSE06 relaxation in our DFT code (366 atoms): 61 s on one H200.", "HSE06 relaxation in our DFT code, 2 runs (365 atoms): 1,610 to 2,918 s each on 32 vCPUs (AMD EPYC, Intel Xeon).", "HSE06 relaxation in our DFT code (365 atoms): 40 s on one H100."]}